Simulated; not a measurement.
{"formula": "LuN", "space_group": "Fm-3m", "property": "an insulator's quasiparticle gap, as photoemission measures it", "method": {"name": "G₀W₀, starting from the crystal as relaxed in r²SCAN", "program": "dft", "settings": {"start": "HSE06"}, "as_run": ["G₀W₀ from HSE06, by the DFT code, on the structure that r²SCAN relaxed in the DFT code, with the screening's full dependence on frequency and without spin–orbit coupling or phonons. G₀W₀'s gap includes the effect of the self-energy's off-diagonal terms."], "by_quantity": ["band gap, least direct gap: G₀W₀ from HSE06"], "in_general": "One step of many-body perturbation theory corrects a starting functional's band edges for screened exchange and correlation. Excitons, phonons and spin–orbit coupling, which usually lower absorption edges, are left out. Started from r²SCAN it averaged 0.1 eV above 24 simple solids' measured gaps, and started from HSE06 0.3, scattering by 0.2. Those tests extrapolated the basis, where this calculation takes the DFT code's correction for it, and their errors needn't hold where compact d or f levels form a band edge. None of these tests had the self-energy's off-diagonal terms. The DFT code calculates the quasiparticle levels. Our own scripts extrapolate them in k-points, apply the DFT code's correction for the incomplete basis and the effect of its off-diagonal terms, interpolate the corrections onto the crystal's denser bands, and for heavy atoms may estimate spin–orbit coupling from its effect in r²SCAN."}, "caution": "Some of these results are doubtful; see the notes after them.", "values": {"band_gap_by_G₀W₀_from_HSE06_in_eV": 1.26, "least_direct_gap_by_G₀W₀_from_HSE06_in_eV": 1.98, "excess_of_the_least_direct_gap_over_the_band_gap_by_G₀W₀_from_HSE06_in_eV": 0.72}, "structure": {"cell": {"a": 4.737}, "sites": [["Lu", "4a", 0, 0, 0], ["N", "4b", 0.5, 0.5, 0.5]], "relaxed_in": "r²SCAN", "starting_structure": "a measured one from the Crystallography Open Database"}, "notes_on_the_results": {"notes": ["G₀W₀ from HSE06, by the DFT code, on the structure that r²SCAN relaxed in the DFT code, with the screening's full dependence on frequency and without spin–orbit coupling or phonons. G₀W₀'s gap includes the effect of the self-energy's off-diagonal terms.", "Band gap by G₀W₀: 1.26 eV, indirect, from Γ to X. The least direct gap is 1.98 eV, at X.", "In HSE06, G₀W₀'s two edge states lie 0.85 eV apart. With bare exact exchange in place of HSE06's exchange and correlation they would lie 7.4 eV apart, so screening and the bands' mixing together take back 6.1 eV. The quasiparticles' weights Z are 0.78 at the top and 0.82 at the bottom.", "Convergence: 512 k-points, with the screening and the empty bands cut off at 100 eV, give an unconverged 0.73 eV between the two states that form the edges once the basis is corrected, but before the bands mix. Extrapolating the mesh, from 216 and 512 points, changes that by +0.03 eV. The DFT code's own correction for the incomplete basis, taken from two further runs on that finer mesh, one without it and one with it and with the program's own choice of bands and screening cutoff, changes it by +0.51 eV. The self-energy's off-diagonal terms, which let the bands mix, are from one more run on that mesh, and change the gap by −0.01 eV. The numerical error is about ±0.25 eV, mostly from the basis. That error's share from the basis isn't measured for this crystal, but is taken as 40% of the correction, and at least 0.25 eV. That of the mixing isn't estimated, and is left out.", "Where HSE06 mixes Lu's filled 4f levels into the valence top, the off-diagonal terms can undo part of that and raise the top, though no second code has checked by how much. The weights Z, the gaps between the same states and any remark on the bands' order are for the states before they mix. The compact f levels of Lu converge very slowly with the basis in GW, so where they form a band edge, the gap rests on the DFT code's correction for that basis, and may be off by a few tenths of an eV. But its accuracy isn't established for Lu, where the error may be larger. Spin–orbit coupling narrows r²SCAN's gap by 0.04 eV.", "The self-energy's off-diagonal terms, which G₀W₀ usually leaves out, are included here. They change its band gap by −0.01 eV, and that figure may be off by an amount that isn't measured for this crystal."], "on_the_method": {"caveats": ["Where HSE06 mixes Lu's filled 4f levels into the valence top, the off-diagonal terms can undo part of that and raise the top, though no second code has checked by how much. The weights Z, the gaps between the same states and any remark on the bands' order are for the states before they mix. The compact f levels of Lu converge very slowly with the basis in GW, so where they form a band edge, the gap rests on the DFT code's correction for that basis, and may be off by a few tenths of an eV. But its accuracy isn't established for Lu, where the error may be larger.", "The self-energy's off-diagonal terms, which G₀W₀ usually leaves out, are included here. They change its band gap by −0.01 eV, and that figure may be off by an amount that isn't measured for this crystal.", "The numerical error is about ±0.25 eV, mostly from the basis. That error's share from the basis isn't measured for this crystal, but is taken as 40% of the correction, and at least 0.25 eV. That of the mixing isn't estimated, and is left out."], "uncertainty_of_the_calculation": {"band gap": "0.25 eV"}}}, "run_times": {"this_calculation": ["G₀W₀@HSE06 quasiparticle energies with their ground state, 2 runs (2 atoms, 75 bands, 100 eV screening cutoff): 15 s (6×6×6 k-mesh) and 21 s (8×8×8 k-mesh) on 4 vCPUs (Intel Xeon).", "G₀W₀@HSE06 quasiparticle energies without the basis correction, with their ground state (2 atoms, 8×8×8 k-mesh, 75 bands, 100 eV screening cutoff): 84 s on 4 vCPUs (Intel Xeon).", "G₀W₀@HSE06 quasiparticle energies with the basis correction, with their ground state (2 atoms, 8×8×8 k-mesh, 65 bands, 100 eV screening cutoff): 97 s on 4 vCPUs (Intel Xeon).", "G₀W₀@HSE06 quasiparticle energies with the basis correction and off-diagonal terms, with their ground state (2 atoms, 8×8×8 k-mesh, 65 bands, 100 eV screening cutoff): 46 s on 4 vCPUs (Intel Xeon).", "r²SCAN single point with band energies (2 atoms, 9×9×9 k-mesh, bands at 13 k-points): 5 s on 4 vCPUs (Intel Xeon).", "r²SCAN+SOC single point with band energies (2 atoms, 8×8×8 k-mesh, with a search for the band edges over many further k-points): 6 s on 4 vCPUs (Intel Xeon).", "Together these used 18 vCPU-minutes."]}}